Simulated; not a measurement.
{"formula": "Sr2NF", "space_group": "I4_1/amd", "property": "orbital make-up of the electronic states", "method": {"name": "r²SCAN, with Löwdin's projections of the states", "program": "our DFT code", "known_error": "In our tests on 61 crystals, our DFT code and VASP agreed within 0.05 eV on a centre and 1 point on a share nine times in ten, but another choice of orbitals often changes a share by 10 to 60% of itself, and typically moves a centre by 0.1 eV, or by 0.3 for an early metal's d and 0.7 for a metal's p."}, "notes": ["Our DFT code projects the states on free atoms' orbitals, made orthogonal by Löwdin's method, and our own script averages over energy, so counts and shares are approximate.", "A shell's centre is the mean energy of the middle 80% of its filled states, over all its element's atoms, and its marks are the means around their 10% and 90% points. Its count includes its share of the bonds, so a formally empty shell has one too.", "What a shell has below the lowest energy that is counted, as in the 2s bands of N, O and F, is left out, so its count can be short.", "Energies are from the valence-band top, and states are counted down to −12 eV. A shell may have gaps between its marks, so its centre is a mean and needn't be a level. Weight in a distant band can pull a mark far out, and the centre too.", "The shares of the highest filled and the lowest empty state are means over any states that are degenerate with them. Those within 0.3 eV can differ, since a flatter band nearby can outweigh that state.", "The empty d shell of Sr is projected on for the shares, and not for the counts.", "The d shell of Sr is wide enough to take in part of the neighbours' states, so its weight in the filled states can be too high.", "The remaining notes are on the crystal's structure and ground state.", "The gap in r²SCAN is typically 20 to 30% too narrow, by our tests."], "caution": "Some of these results are doubtful; see the notes after them.", "values": {"filled_shells": {"N 2p": {"electrons_per_atom": 4.9, "centre_eV": -0.81, "lower_mark_eV": -1.5, "upper_mark_eV": -0.3}, "F 2p": {"electrons_per_atom": 5.8, "centre_eV": -6.67, "lower_mark_eV": -6.9, "upper_mark_eV": -6.5}}, "shares_within_0.3_eV_of_the_valence_band_top_percent": {"N 2p": 79, "Sr 4d": 15, "the rest": 6}, "shares_within_0.3_eV_of_the_conduction_band_bottom_percent": {"Sr 4d": 12, "N 2p": 3, "F 2p": 1, "the rest": 84}, "shares_of_the_highest_filled_state_percent": {"N 2p": 85, "Sr 4d": 12, "the rest": 4}, "shares_of_the_lowest_empty_state_percent": {"Sr 4d": 10, "the rest": 90}}, "structure": {"origin_choice": 2, "cell": {"a": 5.27, "c": 10.903}, "sites": [["Sr", "8e", 0, 0.25, 0.1064], ["N", "4a", 0, 0.75, 0.125], ["F", "4b", 0, 0.25, 0.375]], "relaxed_in": "r²SCAN", "starting_structure": "a calculated one from the Alexandria database"}, "ground_state": {"method": "r²SCAN", "program": "our DFT code", "energy_above_hull_meV_per_atom": 17, "magnetic_order": "none"}, "notes_on_the_results": {"notes": ["The rest of the states lies in shells that aren't named, such as most elements' outer s, or in no orbital, as between the atoms. At the conduction-band bottom it is so large that the named shells are a poor description. Most metals' empty p shells aren't projected on, so their neighbours' counts and shares take in part of that weight.", "The remaining notes are on the crystal's structure and ground state.", "The crystal lies 17 meV per atom above another structure of this formula, one built by analogy in space group R-3m."]}, "run_times": {"this_property": ["Our DFT code, r²SCAN single point with density of states, 2 runs (8 atoms, 6×6×6 k-mesh, 12×12×12 k-mesh for the density of states): 5 to 8 s each on 16 vCPUs (AMD EPYC).", "Of these, the runs added for the analysis of the shells (methods run: r²SCAN) used 80 vCPU-seconds.", "Of these, the runs added for the analysis of the band edges (methods run: r²SCAN) used 2.1 vCPU-minutes.", "A calculation may also rest on runs that weren't added for it."]}}